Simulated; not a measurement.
{"formula": "Cr3Rh", "space_group": "Pm-3n", "property": "lattice thermal conductivity", "of": {"temperature_K": 600}, "method": {"name": "the phonons' Boltzmann equation with three-phonon, four-phonon and isotope scattering but none by electrons or spins, and wave-like tunnelling between branches, on forces from r²SCAN", "program": "The DFT code, phono3py 4.13 and FourPhonon 1.3, with our own scripts for the force constants", "known_error": "Our test against measurement left out runs that failed such a check."}, "notes": ["Its metals are perfectly ordered here, and a real alloy of them may not be. The conductivity is the ordered model's. Scattering by disorder is left out, so the disordered alloy's may be several times lower, above all where it mixes unlike masses.", "The supercells' electrons are smeared by 0.2 eV, which weakens any anomaly that comes from the Fermi surface.", "Wavevectors q are in the reciprocal axes of the conventional cell.", "The remaining notes are on the crystal's structure and ground state.", "r²SCAN puts the magnetic metals Cr, Fe and Co too low in energy beside many of their compounds, so one that has been made can seem unstable, most of all where that element is among its competing phases.", "r²SCAN can give a metal moments that are too large, or that the real one lacks, and can choose the wrong order."], "caution": "Some of these results are doubtful; see the notes after them.", "values": {"conductivity_W_per_m_K": null}, "structure": {"cell": {"a": 4.747}, "sites": [["Cr", "6c", 0.25, 0, 0.5], ["Rh", "2a", 0, 0, 0]], "relaxed_in": "r²SCAN", "starting_structure": "a calculated one from the Materials Project"}, "ground_state": {"method": "r²SCAN", "program": "dft", "energy_above_hull_meV_per_atom": 142, "magnetic_order": "antiferromagnetic"}, "notes_on_the_results": {"notes": ["The conductivity isn't settled, since the fitted force constants miss the cubic forces by 31.5%, where the limit is 25%. That is a failure of the fit, which in a magnet or a metal can come of the electrons changing their state as the atoms move.", "The solution itself came to 8.45 W/(m K), as a mean over directions. That and the figures below may be far off, and count as no values. The force constants were fitted to the forces in 62 randomly displaced supercells, without the long-range forces of Born charges, which need a gap.", "The forces are those of the antiferromagnetic state that was calculated, at 0 K. Its spins then have less symmetry than the crystal, so the fit averages the force constants over their domains, and misses the harmonic forces by 10.3%. Heat that the spins carry is left out, and so is their scattering of phonons. That scattering would lower the lattice's part, above all where the spins are disordered. In r²SCAN the crystal has no gap, or one of under 0.1 eV. Heat that electrons carry, which is most of a good metal's, is left out, and so is their scattering of phonons. In our test, InAs, InSb and black phosphorus, whose calculated gaps are under 0.1 eV, came within 13% of their measured conductivities. Cu, TiC and θ-TaN came within 15% of the lattice's part in published calculations that have that scattering, but W was 4 times as high. Al was about 2 to 3.5 times as high as published even without it. TiN, HfN, TaC and NbC, which were checked for their high values, were 4 to 9 times as high as published lattice parts.", "The heat capacity is 3.04 MJ/(m³ K). In displacements as large as classical thermal motion's, the cubic forces are 19% of the harmonic ones. The strongest bonds set that figure, which says little of a loosely held atom. Over all the modes, most of which carry little heat, the phonons' widths are on average 1.0% of their frequencies. Four-phonon collisions make 12% of the scattering of those that carry the heat.", "Half of the heat is carried by phonons below 112 cm⁻¹, and nine tenths below 209, in a spectrum that reaches 277. Half is carried by free paths of over 11 nm, in modes that hold 5.4% of the heat capacity. Half is carried by phonons that are faster than 2.2 km/s, and half by those that live longer than 6.1 ps. These medians follow whichever modes still carry the heat, so more scattering can raise them.", "By frequency, in steps of 25 cm⁻¹ from zero, the shares of the heat are 4, 16, 10, 12, 13, 3, 6, 17 and 15%, with 4% above 225. By branch, counted from the lowest at each wavevector, the first 6 carry 17, 16, 20, 2, 2 and 1%, and the other 18 together 42%.", "These are the 8 modes with the largest shares of the heat on this mesh of 1,331 wavevectors, each with its number of equivalent wavevectors, its frequency, speed and lifetime, and their joint share: branch 3 at q = (1/11, 0, 0), ×6, 37 cm⁻¹, 5.6 km/s, 31 ps, 3.9%; branch 3 at q = (1/11, 1/11, 0), ×12, 48 cm⁻¹, 5.2 km/s, 18 ps, 3.3%; branch 2 at q = (1/11, 1/11, 0), ×12, 33 cm⁻¹, 3.5 km/s, 24 ps, 2.0%; branch 1 at q = (1/11, 1/11, 0), ×12, 27 cm⁻¹, 3.1 km/s, 31 ps, 1.9%; branch 1 at q = (1/11, 0, 0), ×6, 19 cm⁻¹, 3.0 km/s, 54 ps, 1.9%; branch 2 at q = (1/11, 0, 0), ×6, 19 cm⁻¹, 3.0 km/s, 54 ps, 1.9%; branch 3 at q = (2/11, 1/11, 0), ×24, 76 cm⁻¹, 4.9 km/s, 6.1 ps, 1.6%; branch 3 at q = (2/11, 1/11, 1/11), ×24, 81 cm⁻¹, 4.8 km/s, 6.0 ps, 1.4%. The modes nearest Γ also stand for the longer waves that the mesh misses, so their shares, and those of the lowest frequencies, depend on the mesh.", "It would be 16% higher without four-phonon scattering, 3% higher with one isotope of each element, and 2% lower by relaxation times, which treat every collision as resisting the flow. Tunnelling between modes gives 4% of it, or 0.37 W/(m K), which is left out of the shares of the heat above. Tunnelling isn't calculated again for any figure in grains, with one isotope or without four-phonon scattering. Our own correction for the longest sound waves, which phono3py's mesh samples poorly, gives 7% of the conductivity. In grains of 100 nm, whose walls scatter every phonon, it is 6.85 W/(m K), or 81% as much.", "A separate calculation of its harmonic spectrum, by frozen waves, found no imaginary mode at its own wavevectors.", "The remaining notes are on the crystal's structure and ground state.", "In its magnetic order, a distortion strains the crystal by up to 1.1%, which is averaged out in the structure that is given."]}, "run_times": {"this_property": ["Drawing of randomly displaced supercells: 1 s on 4 vCPUs (AMD EPYC).", "r²SCAN single point, 66 runs (spin-polarised): from 24 s (24 atoms, 48 k-points) to 3.0 min (40 atoms, 128 k-points) on 16 vCPUs (AMD EPYC), summing to 74 min.", "phono3py and FourPhonon, phonon Boltzmann transport with three-phonon scattering and randomly sampled four-phonon processes, after a fit of force constants to given forces (8 atoms, 1,331 three-phonon q-points): 59 s on 16 vCPUs (Intel Xeon).", "Together these used 20 vCPU-hours."]}}